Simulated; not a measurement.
{"formula": "Mg3Ag3Zn2Ga", "space_group": "P-62m", "property": "plasma frequency and Fermi velocity", "method": {"name": "r²SCAN", "program": "The DFT code and BoltzTraP2 26.3.1", "known_error": "In our tests on 28 metals, its plasma frequencies missed the measured ones by 13% in the median and were mostly too high, most of all in the magnets Fe and FeSn, at 1.7 and 2.6 times the measured."}, "notes": ["BoltzTraP2 interpolated the bands from 759 irreducible k-points. The sums over the Fermi surface are at 300 K, without spin–orbit coupling. The plasma frequency is Drude's, unscreened. All electrons are taken to have one mean free path λ, which isn't calculated. Correlations that make electrons heavier are left out."], "structure": {"cell": {"a": 7.76, "c": 2.947}, "sites": [["Mg", "3f", 0.3001, 0, 0], ["Ag", "3g", 0.628, 0, 0.5], ["Zn", "2c", "1/3", "2/3", 0], ["Ga", "1b", 0, 0, 0.5]], "relaxed_in": "r²SCAN", "starting_structure": "a calculated one from the Alexandria database"}, "values": {"plasma_frequency_eV": 5.81, "rms_fermi_velocity_1e5_m_per_s": 9.02, "resistivity_times_mean_free_path_1e-16_ohm_m2": 14.3, "lowest_plasma_frequency_eV": 5.62, "highest_plasma_frequency_eV": 6.16, "resistivity_times_mean_free_path_along_best_axis_1e-16_ohm_m2": 11.9, "resistivity_times_mean_free_path_along_worst_axis_1e-16_ohm_m2": 16.0}, "ground_state": {"method": "r²SCAN", "program": "dft", "energy_above_hull_meV_per_atom": 76, "magnetic_order": "none"}, "notes_on_the_results": {"notes": ["The plasma frequency is 5.62 eV in the ab plane and 6.16 along c, with a root mean square of 5.81. On their own k-mesh, these sums have 0.27 states per eV and atom at the Fermi level.", "The resistivity times λ is 16.0 × 10⁻¹⁶ Ω m² in the ab plane and 11.9 along c, with a harmonic mean of 14.3."]}, "run_times": {"this_property": ["r²SCAN single point with band energies (9 atoms, 325 k-points, bands at 63 k-points): 17 s on 4 vCPUs (AMD EPYC).", "r²SCAN single point with band energies, 6 runs (9 atoms, 325 k-points): from 12 s (bands at 144 k-points) to 26 s (bands at 759 k-points) on 16 vCPUs (AMD EPYC), summing to 2.0 min.", "BoltzTraP2, band interpolation and Boltzmann transport, 4 runs (9 atoms, 4 bands): from 8 s (304 irreducible k-points) to 17 s (759 irreducible k-points) on 4 vCPUs (AMD EPYC), summing to 44 s.", "Together these used 36 vCPU-minutes."]}}